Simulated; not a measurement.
{"formula": "Ac(SO4)F", "space_group": "C2/m", "property": "relaxed structure and formation energy", "method": {"name": "r²SCAN", "program": "dft", "known_error": "On oxides and halides in our tests, it missed measured formation enthalpies by 0.07 eV per atom and volumes by 1% on average."}, "notes": ["A learned potential took the relaxation's first steps, and DFT finished it. No distortion of lower symmetry was looked for, except any that an order of spins or orbitals brings, so the crystal may be unstable against one.", "The values with spin–orbit coupling rest on a further run, with no atom moved. All the others leave it out.", "The hull is built from a list of measured and predicted phases of these elements, in the same method. Most of those were relaxed by a learned potential and then loosely by DFT, which in a few left the potential's cell as it was.", "A label such as O1 counts that element's sites, in the structure's order.", "The formation energy is relative to fcc Ac, orthorhombic S₈, O₂ molecules and F₂ molecules.", "Actinium has no stable isotope, so this crystal is radioactive.", "The gap in r²SCAN is typically 20 to 30% too narrow, by our tests."], "caution": "Some of these results are doubtful; see the notes after them.", "values": {"formation_energy_eV_per_atom": -2.751, "energy_above_hull_meV_per_atom": 42, "cohesive_energy_eV_per_atom": 5.42, "band_gap_eV": 6.42, "gap_is_direct": true, "least_direct_gap_eV": 6.42, "density_g_per_cm3": 4.77, "volume_Å3_per_atom": 17.02, "magnetic_order": "none", "formation_energy_with_spin_orbit_eV_per_atom": -2.747, "band_gap_with_spin_orbit_eV": 6.43, "least_direct_gap_with_spin_orbit_eV": 6.43, "dimensions_of_bonding": 3, "is_polar": false, "nearest_neighbours_Å": {"S–O": 1.46, "Ac–F": 2.39}, "neighbours": {"Ac": "2 F at 2.39 and 2.44 Å and 6 O at 2.55 to 2.75 Å", "S": "4 O (2 at 1.46 and 2 at 1.50 Å)", "O1": "1 S at 1.46 Å and 1 Ac at 2.55 Å", "O2": "1 S at 1.46 Å and 1 Ac at 2.60 Å", "O3": "1 S at 1.50 Å and 2 Ac at 2.58 and 2.75 Å", "F": "2 Ac at 2.39 and 2.44 Å (114° apart)"}, "lowest_mixture_of_other_formulas": [{"formula": "Ac2(SO4)3", "space_group": "C2/c", "share_of_atoms": 0.809, "formation_energy_eV_per_atom": -2.373, "structure_is_by_analogy": true}, {"formula": "AcF3", "space_group": "P6_3cm", "share_of_atoms": 0.191, "formation_energy_eV_per_atom": -4.577, "structure_is_by_analogy": true}], "energy_above_that_mixture_meV_per_atom": 42}, "structure": {"cell": {"a": 9.571, "b": 7.509, "c": 6.842, "beta": 104.27}, "sites": [["Ac", "4i", 0.212, 0, 0.1465], ["S", "4i", 0.3547, 0, 0.7381], ["O", "4i", 0.2662, 0, 0.5309], ["O", "4i", 0.492, 0, 0.2559], ["O", "8j", 0.182, 0.3418, 0.1505], ["F", "4i", 0.0316, 0, 0.8248]], "relaxed_in": "r²SCAN", "before_relaxation": {"source": "a calculated one from the Alexandria database", "space_group": "C2/m", "cell": {"a": 9.639, "b": 7.537, "c": 6.887, "beta": 104.5}, "sites": [["Ac", "4i", 0.2119, 0, 0.1445], ["S", "4i", 0.3546, 0, 0.7364], ["O", "4i", 0.2686, 0, 0.5273], ["O", "4i", 0.4915, 0, 0.2531], ["O", "8j", 0.1841, 0.3414, 0.1535], ["F", "4i", 0.0294, 0, 0.8244]]}}, "notes_on_the_results": {"notes": ["Through its 6 O and 2 F, Ac shares edges with 3 Ac and 1 S, and corners with 4 S. Through its 4 O, S shares an edge with 1 Ac, and corners with 4 Ac.", "Another structure of this formula, one built by analogy with a form of GdSO₄F, in space group Pnma, lies 20 meV per atom below the crystal. That structure has a formation energy of −2.771 eV per atom and 16.5 Å³ per atom, and is listed with 28 atoms in its primitive cell. On its own mesh of k-points, that structure's gap is 6.5 eV in r²SCAN.", "No moments survive from a start with parallel spins.", "The band gap is direct, at Γ."]}, "run_times": {"relaxation_and_ground_state": ["The learned potential PET-MAD, first guess at the structure, which DFT may not use (14 atoms): 12 s on 4 vCPUs (Intel Xeon).", "r²SCAN single point, 2 runs (14 atoms): 23 s (30 k-points) and 50 s (45 k-points, spin-polarised) on 4 vCPUs (Intel Xeon).", "r²SCAN single point (14 atoms, 180 k-points): 15 s on 16 vCPUs (Intel Xeon).", "r²SCAN relaxation (14 atoms, 45 k-points, 9 steps): 37 s on 16 vCPUs (Intel Xeon).", "r²SCAN single point with band energies (14 atoms, 45 k-points, bands at 106 k-points): 19 s on 16 vCPUs (Intel Xeon).", "r²SCAN single point with band energies (14 atoms, 45 k-points, bands at 5 k-points): 21 s on 4 vCPUs (Intel Xeon).", "r²SCAN+SOC single point with band energies (14 atoms, 30 k-points, bands at 10 k-points): 46 s on 16 vCPUs (Intel Xeon).", "Together these used 38 vCPU-minutes."]}}